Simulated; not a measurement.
{"formula": "Ag3AmF8", "space_group": "C2/m", "property": "electric field gradients and quadrupole couplings", "method": {"name": "r²SCAN", "program": "dft", "known_error": "In our tests on 74 crystals, none a known magnet or with a U, 83 quadrupole couplings lay typically 10% from the measured ones, but small ones can be far off, and in four salts with nearly degenerate d orbitals Fe's Mössbauer splittings were mostly 1.6 to 3 times too large."}, "notes": ["The gradients are for atoms at rest. Vzz is the tensor's principal value of largest size. A site's number counts its element's sites in the structure's order.", "Spin–orbit coupling is left out, which can move the gradients at and beside Am. In our tests it moved some heavy elements' by next to nothing, and Bi's in Bi₂Se₃ by over half.", "The gradients are those of the magnetic state, whose order, uneven filling of the orbitals or slight distortion can give a site a gradient or an asymmetry that the structure's symmetry forbids. Where it makes a site's atoms differ, the largest is given.", "The remaining notes are on the crystal's structure and ground state.", "Nearly all the compounds of Am from which the hull is built are copies of like elements' compounds, so a missing competing phase is likelier than usual.", "A partly filled 5f shell has several states in r²SCAN, and a calculation can end in one that is up to 0.1 eV per atom above the lowest, with another gap and another ranking of the magnetic orders. An order of the 5f electrons can distort a crystal far more here than it really does: in our tests it strained a cubic one by 3.5%. In our tests against measurement, r²SCAN bound trivalent americium too weakly, by about 0.8 eV for each Am atom, and tetravalent by 0.4. So it can make americium divalent where it really isn't.", "The ground state's moments on americium are the spins alone, without the orbital moments that spin–orbit coupling brings. In trivalent americium, the usual kind, the orbital moment cancels the spin, so americium may really have no moment.", "r²SCAN puts the filled 5f levels of americium too high and the empty ones too low, so the real gap may be much wider than r²SCAN's, as it was by 1.5 to 2 eV in our tests of three dioxides.", "r²SCAN can choose the wrong magnetic order, or give one to a crystal that really has none."], "caution": "Some of these results are doubtful; see the notes after them.", "values": {"sites": {"Ag1": {"Vzz_1e21_V_per_m2": -11.4, "asymmetry": 0.87, "Vzz_axis": "at 89° to its shortest bond (to F)"}, "Ag2": {"Vzz_1e21_V_per_m2": 2.92, "asymmetry": 0.72, "Vzz_axis": "at 81° to its shortest bond (to F)"}, "Am": {"Vzz_1e21_V_per_m2": null}, "F1": {"Vzz_1e21_V_per_m2": 5.79, "asymmetry": 0.24}, "F2": {"Vzz_1e21_V_per_m2": 6.42, "asymmetry": 0.66}, "F3": {"Vzz_1e21_V_per_m2": 6.13, "asymmetry": 0.89}}}, "structure": {"cell": {"a": 8.222, "b": 7.508, "c": 5.691, "beta": 91.95}, "sites": [["Ag", "2a", 0, 0, 0], ["Ag", "4f", 0.25, 0.25, 0.5], ["Am", "2b", 0, 0.5, 0], ["F", "4i", 0.2719, 0, 0.7956], ["F", "4i", 0.3181, 0, 0.2722], ["F", "8j", 0.024, 0.2323, 0.227]], "relaxed_in": "r²SCAN", "starting_structure": "a guess, made by putting other elements into another crystal's structure, with its cell estimated from like compounds, by learned potentials and a fit to DFT's volumes"}, "ground_state": {"method": "r²SCAN", "program": "dft", "energy_above_hull_meV_per_atom": 0, "magnetic_order": "antiferromagnetic", "kind_of_order_is_decided_in_this_method": false}, "notes_on_the_results": {"notes": ["In 10²¹ V/m², Vzz comes out as +34.0 (asymmetry 0.17) at Am. That isn't given as a value, since the f shell may be partly filled, and this calculation can't be relied on for which of its orbitals are filled.", "By Löwdin's projections, Ag1's d orbitals hold 9.50 electrons, and dxy + dx²−y² − (dxz + dyz)/2 − dz² is −0.43, with z along the axis of Vzz; Ag2's d orbitals hold 9.83 electrons, and dxy + dx²−y² − (dxz + dyz)/2 − dz² is +0.01, with z along the axis of Vzz. These counts move charge from anions to cations, so they compare only between sites with like neighbours, and to about 0.03 electron. A positive imbalance makes Vzz more positive, but uneven p orbitals, which aren't counted, often outweigh it.", "Where the asymmetry is near 1, Vzz's sign and axis say little.", "The remaining notes are on the crystal's structure and ground state.", "The crystal's relaxation began in space group Pm-3m with 12 atoms in the primitive cell, and didn't keep that symmetry.", "The magnetic order is undecided, since the states that were compared may fill their orbitals differently."]}, "run_times": {"this_property": ["r²SCAN single point with electric field gradients, 2 runs (24 atoms, spin-polarised): 1.9 min (288 k-points) and 5.3 min (600 k-points) on 16 vCPUs (Intel Xeon).", "r²SCAN single point (24 atoms, 288 k-points, spin-polarised): 58 s on 16 vCPUs (AMD EPYC).", "Together these used 2.2 vCPU-hours."]}}